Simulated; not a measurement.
{"formula": "Sr2AgSi2", "space_group": "C2/m", "property": "orbital make-up of the electronic states", "method": {"name": "r²SCAN, with Löwdin's projections of the states", "program": "our DFT code", "known_error": "In our tests on 61 crystals, our DFT code and VASP agreed within 0.05 eV on a centre and 1 point on a share nine times in ten, but another choice of orbitals often changes a share by 10 to 60% of itself, and typically moves a centre by 0.1 eV, or by 0.3 for an early metal's d and 0.7 for a metal's p."}, "notes": ["Our DFT code projects the states on free atoms' orbitals, made orthogonal by Löwdin's method, and our own script averages over energy, so counts and shares are approximate.", "A shell's centre is the mean energy of the middle 80% of its filled states, over all its element's atoms, and its marks are the means around their 10% and 90% points. Its count includes its share of the bonds, so a formally empty shell has one too.", "Energies are from the Fermi level, and states are counted down to −12 eV, or −17 for Si 3p. A shell may have gaps between its marks, so its centre is a mean and needn't be a level. Weight in a distant band can pull a mark far out, and the centre too.", "Densities of states are of both spins, and are converged to about 5%, except beside narrow peaks and in dips. Those at the Fermi level are averaged over about 0.1 eV, so beside a steep edge they take in its tail.", "The rest of the states lies in shells that aren't named, such as most elements' outer s, or in no orbital, as between the atoms. Most metals' empty p shells aren't projected on, so their neighbours' counts and shares take in part of that weight.", "The empty d shell of Sr is projected on for the shares, and not for the counts.", "The d shell of Sr is wide enough to take in part of the neighbours' states, so its weight at the Fermi level can be too high."], "values": {"filled_shells": {"Ag 4d": {"electrons_per_atom": 9.8, "centre_eV": -5.15, "lower_mark_eV": -5.7, "upper_mark_eV": -4.5}, "Si 3p": {"electrons_per_atom": 3.7, "centre_eV": -2.0, "lower_mark_eV": -5.2, "upper_mark_eV": -0.4}}, "states_at_the_fermi_level_per_eV_per_atom": 0.47, "mean_states_per_eV_per_atom_in_ranges_from_the_fermi_level": {"−1.5 to 0 eV": 0.52, "−0.3 to 0 eV": 0.5, "0 to 0.3 eV": 0.35, "0 to 1.5 eV": 0.4}, "shares_at_the_fermi_level_percent": {"Si 3p": 52, "Sr 4d": 35, "Ag 4d": 3, "the rest": 10}, "states_at_the_fermi_level_per_eV_per_atom_of_its_element": {"Sr 4d": 0.41, "Ag 4d": 0.07, "Si 3p": 0.61}}, "structure": {"cell": {"a": 11.484, "b": 4.547, "c": 11.274, "beta": 117.55}, "sites": [["Sr", "4i", 0.0991, 0, 0.3998], ["Sr", "4i", 0.2866, 0, 0.8441], ["Ag", "4i", 0.4332, 0, 0.1782], ["Si", "4i", 0.0409, 0, 0.9233], ["Si", "4i", 0.3963, 0, 0.3965]], "relaxed_in": "r²SCAN", "starting_structure": "a calculated one from the Alexandria database"}, "ground_state": {"method": "r²SCAN", "program": "our DFT code", "energy_above_hull_meV_per_atom": 37, "magnetic_order": "none"}, "notes_on_the_results": {"notes": ["Within 1.5 eV of the Fermi level the density of states, per eV and atom and averaged over about 0.1 eV, is highest (0.84) at −1.40 eV. It stays above half of that from −2.23 to −1.18 eV, which reaches beyond those 1.5 eV. Within 1.5 eV of the Fermi level it is lowest (0.12) at +0.60 eV."]}, "run_times": {"this_property": ["Our DFT code, r²SCAN single point with density of states, 2 runs (10 atoms, 9×9×9 k-mesh, 16×16×16 k-mesh for the density of states): 92 s to 1.7 min each on 16 vCPUs (AMD EPYC).", "Of these, the runs added for the analysis of the shells (methods run: r²SCAN) used 28 vCPU-minutes.", "Of these, the runs added for the analysis of the Fermi level (methods run: r²SCAN) used 25 vCPU-minutes.", "A calculation may also rest on runs that weren't added for it."]}}